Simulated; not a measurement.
{"formula": "Ni3GeS", "space_group": "Pmc2_1", "property": "orbital make-up of the electronic states", "method": {"name": "r²SCAN, with Löwdin's projections of the states", "program": "our DFT code", "known_error": "In our tests on 61 crystals, our DFT code and VASP agreed within 0.05 eV on a centre and 1 point on a share nine times in ten, but another choice of orbitals often changes a share by 10 to 60% of itself, and typically moves a centre by 0.1 eV, or by 0.3 for an early metal's d and 0.7 for a metal's p."}, "notes": ["Our DFT code projects the states on free atoms' orbitals, made orthogonal by Löwdin's method, and our own script averages over energy, so counts and shares are approximate.", "A shell's centre is the mean energy of the middle 80% of its filled states, over all its element's atoms, and its marks are the means around their 10% and 90% points. Its count includes its share of the bonds, so a formally empty shell has one too.", "Energies are from the Fermi level, and states are counted down to −12 eV, or −17 for Ge 4s, Ge 4p and S 3p. A shell may have gaps between its marks, so its centre is a mean and needn't be a level. Weight in a distant band can pull a mark far out, and the centre too.", "Densities of states are of both spins, and are converged to about 5%, except beside narrow peaks and in dips. Those at the Fermi level are averaged over about 0.1 eV, so beside a steep edge they take in its tail.", "The rest of the states lies in shells that aren't named, such as most elements' outer s, or in no orbital, as between the atoms. Most metals' empty p shells aren't projected on, so their neighbours' counts and shares take in part of that weight."], "structure": {"cell": {"a": 3.631, "b": 6.488, "c": 5.724}, "sites": [["Ni", "2a", 0, 0.0827, 0], ["Ni", "2a", 0, 0.3161, 0.415], ["Ni", "2b", 0.5, 0.2013, 0.6889], ["Ge", "2b", 0.5, 0.1466, 0.268], ["S", "2a", 0, 0.3688, 0.7887]], "relaxed_in": "r²SCAN", "starting_structure": "a calculated one from the Alexandria database"}, "values": {"filled_shells": {"Ni 3d": {"electrons_per_atom": 8.8, "centre_eV": -2.35, "lower_mark_eV": -4.5, "upper_mark_eV": -1.1}, "Ge 4s": {"electrons_per_atom": 1.5, "centre_eV": -9.72, "lower_mark_eV": -11.2, "upper_mark_eV": -4.4}, "Ge 4p": {"electrons_per_atom": 3.0, "centre_eV": -4.28, "lower_mark_eV": -7.1, "upper_mark_eV": -1.5}, "S 3p": {"electrons_per_atom": 4.6, "centre_eV": -5.56, "lower_mark_eV": -7.0, "upper_mark_eV": -1.7}}, "states_at_the_fermi_level_per_eV_per_atom": 0.49, "mean_states_per_eV_per_atom_in_ranges_from_the_fermi_level": {"−1.5 to 0 eV": 0.81, "−0.3 to 0 eV": 0.43, "0 to 0.3 eV": 0.59, "0 to 1.5 eV": 0.45}, "shares_at_the_fermi_level_percent": {"Ni 3d": 65, "S 3p": 17, "Ge 4p": 11, "Ge 4s": 2, "the rest": 6}, "states_at_the_fermi_level_per_eV_per_atom_of_its_element": {"Ni 3d": 0.53, "Ge 4s": 0.044, "Ge 4p": 0.27, "S 3p": 0.41}}, "ground_state": {"method": "r²SCAN", "program": "our DFT code", "energy_above_hull_meV_per_atom": 40, "magnetic_order": "none"}, "notes_on_the_results": {"notes": ["Within 1.5 eV of the Fermi level the density of states, per eV and atom and averaged over about 0.1 eV, is highest (2.06) at the lower end of that range. Within 1.5 eV of the Fermi level it is lowest (0.20) at +1.45 eV."]}, "run_times": {"this_property": ["Our DFT code, r²SCAN single point with density of states (10 atoms, 360 k-points, 2,160-point k-mesh for the density of states): 56 s on 16 vCPUs (AMD EPYC)."]}}